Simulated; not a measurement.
{"formula": "CdZnTe2", "space_group": "Cm", "property": "point defect", "of": {"defect": "interstitial Cd"}, "method": {"name": "HSE06 supercell at one k-point, with the atoms held where r²SCAN+rVV10 left them after a search in PBEsol, and corrected for its size", "program": "VASP 6.6.1, with our DFT code for the band gap and the permittivities, and pydefect 0.10.1 for the correction", "known_error": "This sort of defect wasn't checked systematically, but donors' levels deeper than 0.1 eV were 0.3 eV from measured ones on average, and anion vacancies' 0.5 eV."}, "notes": ["Charges from +2 to −2 were calculated, in a supercell of 48 atoms whose images lie 11.8 Å apart. There, at one mean-value k-point, away from Γ, VASP relaxed eleven defect structures with PBEsol, and then, with r²SCAN+rVV10, the best at each charge that the defect held. A relaxation stops, often at its first step in the second functional, once it is predicted to gain under 4 meV more in the first or 8 meV in the second, and that gain is counted. One that runs out of steps may have up to 50 meV left. The size correction (after Kumagai and Oba) uses a static permittivity of 10.5 to 10.6 by axis.", "Each charge's spin was chosen in PBEsol, at a k-point that splits degenerate levels, so a higher one may be the true one. Only its likeliest places were calculated, so a lower one may have been missed. Only the nearest neighbours are listed, so longer bonds may be left out.", "The remaining notes are on the crystal's structure and ground state.", "The gap in r²SCAN+rVV10 is typically 20 to 30% too narrow, by our tests.", "With spin–orbit coupling a gap in r²SCAN+rVV10 is usually too narrow, so it needn't be nearer the real one than the gap without."], "caution": "Some of these results are doubtful; see the notes after them.", "values": {"host_band_gap_eV": 1.83, "stable_charges": [2, 1, 0], "transition_levels": [{"charges": "+2/+1", "above_valence_band_eV": 1.19, "below_conduction_band_eV": 0.64}, {"charges": "+1/0", "above_valence_band_eV": 1.43, "below_conduction_band_eV": 0.4}]}, "structure": {"cell": {"a": 14.74, "b": 4.433, "c": 7.747, "beta": 99.74}, "sites": [["Cd", "2a", 0, 0, 0], ["Cd", "2a", 0.2449, 0, 0.7371], ["Zn", "2a", 0.4938, 0, 0.4858], ["Zn", "2a", 0.7488, 0, 0.2468], ["Te", "2a", 0.1938, 0, 0.0712], ["Te", "2a", 0.4383, 0, 0.7911], ["Te", "2a", 0.6753, 0, 0.5347], ["Te", "2a", 0.9306, 0, 0.3174]], "relaxed_in": "r²SCAN+rVV10", "starting_structure": "a calculated one from the Alexandria database"}, "ground_state": {"method": "r²SCAN+rVV10", "program": "our DFT code", "energy_above_hull_meV_per_atom": 8, "magnetic_order": "none"}, "notes_on_the_results": {"notes": ["VASP then ran HSE06 on three of the defect's structures and on the perfect cell, with the atoms held. Those are the states that were stable in r²SCAN or might become so, and the hybrid hasn't tested any other charge. The valence-band top is the perfect cell's highest level, moved by r²SCAN's step from its k-point to the true top, and the gap of 1.8 eV is HSE06's by our DFT code. These values leave out spin–orbit coupling, which narrows the ground state's gap by 0.25 eV.", "As the Fermi level rises through the gap, the defect's charge goes from +2 to +1, then 0. (+2/+1) lies 1.19 eV above the valence-band top and 0.64 eV below the conduction-band bottom. (+1/0) lies 1.43 eV above the valence-band top and 0.40 eV below the conduction-band bottom. No negative state was found to be stable in the gap.", "Counting from the valence-band top, the study from r²SCAN+rVV10's energies, in the same gap, has (+2/+1) at 1.06 eV; (+1/0) at 1.29 eV.", "At a charge of +2, it has 4 Te at 2.85 Å, 4 Cd at 3.20 to 3.32 Å and 2 Zn at 3.29 to 3.35 Å. At a charge of +1, with one unpaired electron and 33% of the atoms' spin on one Cd, it has 4 Te at 2.92 to 2.95 Å, 2 Zn at 3.12 to 3.31 Å and 4 Cd at 3.14 to 3.29 Å. At a charge of 0, it has 2 Zn at 2.94 to 3.25 Å, 4 Cd at 3.04 to 3.23 Å and 4 Te at 3.04 to 3.08 Å.", "Another form of this crystal is 4 meV per atom lower, so this one may be unstable to a distortion that this supercell can't hold."]}, "run_times": {"this_property": ["Our DFT code, r²SCAN single point, 2 runs (8 atoms): 8 s (36 k-points) and 20 s (160 k-points) on 4 vCPUs (AMD EPYC).", "Our DFT code, r²SCAN single point with band energies, 3 runs (8 atoms): from 9 s (36 k-points, bands at 11 k-points) to 29 s (36 k-points, bands at 100 k-points) on 4 vCPUs (AMD EPYC), summing to 56 s.", "Our DFT code, HSE06 single point (8 atoms, 72 k-points): 2.2 min on 16 vCPUs (AMD EPYC).", "Our DFT code, r²SCAN DFPT Γ-point phonons, permittivity and Born charges with their ground state (8 atoms, 96 k-points, 432-point k-mesh for the density and further k-points of its own for the field's response): 3.7 min on 16 vCPUs (AMD EPYC).", "pydefect, finite-size charge corrections, 15 runs: 2 to 3 s each on 4 vCPUs, summing to 37 s.", "Its runs, timed or not, include those on the perfect crystal, and the semilocal search for the defect's structures."]}}